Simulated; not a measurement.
{"formula": "Sr2Mg3GaSn4", "space_group": "P-4m2", "property": "Bader charges", "method": {"name": "r²SCAN, with Bader's analysis of the density", "program": "our DFT code", "known_error": "In our tests on over 100 crystals, our DFT code's and VASP's mean charges of an element differed by 0.01 e in the median, and by about 0.3 e at most, in perchlorates, where our DFT code's match a calculation with all the electrons."}, "notes": ["Sites are numbered by element in the order of the structure's list, and are given only where an element's atoms differ by 0.05 e or more.", "A Bader charge is not an oxidation state: in a salt it's usually smaller, and in an alloy it also counts how the atoms share the space.", "Our own script averages the atoms' charges, and gives any maximum of the density on a bond between two like atoms of a non-metal or metalloid to those atoms.", "Electrons between the atoms, as in an electride, count as an atom's unless the density has a maximum there.", "The values leave out spin–orbit coupling."], "values": {"mean_charges_e": {"Sr": 1.41, "Mg": 1.45, "Ga": -0.19, "Sn": -1.74}, "charges_of_unlike_sites_e": {"Sn1": -1.6, "Sn2": -1.59, "Sn3": -1.89}, "mean_basin_volumes_Å3": {"Sr": 22.6, "Mg": 8.0, "Ga": 25.1, "Sn": 45.5}}, "structure": {"cell": {"a": 4.847, "c": 11.763}, "sites": [["Sr", "2g", 0, 0.5, 0.2517], ["Mg", "1a", 0, 0, 0], ["Mg", "2g", 0, 0.5, 0.6336], ["Ga", "1b", 0.5, 0.5, 0], ["Sn", "1c", 0.5, 0.5, 0.5], ["Sn", "1d", 0, 0, 0.5], ["Sn", "2g", 0, 0.5, 0.8686]], "relaxed_in": "r²SCAN", "starting_structure": "a calculated one from the Alexandria database"}, "ground_state": {"method": "r²SCAN", "program": "our DFT code", "energy_above_hull_meV_per_atom": 71, "magnetic_order": "none"}, "run_times": {"this_property": ["Our DFT code, r²SCAN single point with Bader charges (10 atoms, 300 k-points): 31 s on 4 vCPUs (AMD EPYC)."]}}